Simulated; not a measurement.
{"formula": "GaAlN2", "space_group": "I-42d", "property": "point defect", "of": {"defect": "N on Al's site"}, "method": {"name": "r²SCAN supercell at one k-point, searched from several starting structures in PBEsol, corrected for its size, and set against HSE06's band edges", "program": "VASP 6.6.1, with our DFT code for the band edges and the permittivity, and pydefect 0.10.1 for the correction", "known_error": "This sort of defect wasn't checked systematically, but donors' levels deeper than 0.1 eV were 0.4 eV from measured ones on average, and anion vacancies' 0.6 eV; formation energies were 0.5 eV off for Schottky and Frenkel pairs, nearly all in halides, and a like calculation of neutral oxygen vacancies was 0.8 eV off."}, "notes": ["N₂ is taken as no richer than at 1000 K and 1 bar, and all else is at 0 K.", "The remaining notes are on the crystal's structure and ground state.", "The gap in r²SCAN is typically 20 to 30% too narrow, by our tests."], "caution": "Some of these results are doubtful; see the notes after them.", "values": {"host_band_gap_eV": 4.23, "stable_charges": [2, 1, 0, -1, -2], "transition_levels": [{"charges": "+2/+1", "above_valence_band_eV": 1.18, "below_conduction_band_eV": 3.05}, {"charges": "+1/0", "above_valence_band_eV": 2.41, "below_conduction_band_eV": 1.82}, {"charges": "0/-1", "above_valence_band_eV": 2.62, "below_conduction_band_eV": 1.61}, {"charges": "-1/-2", "above_valence_band_eV": 4.16, "below_conduction_band_eV": 0.08}], "formation_energy_with_fermi_level_at_valence_band_top_eV": {"+2": 5.72, "+1": 6.89, "0": 9.3, "-1": 11.92, "-2": 16.07}, "formation_energy_with_fermi_level_in_mid_gap_eV": 9.01, "growth_for_these_energies": {"favours_the_defect": "most", "chemical_potentials_from_elements_at_0_K_eV": {"N": -1.03, "Al": -2.23}, "in_equilibrium_with": ["the phases into which the crystal would decompose, in its place", "N₂ gas at 1000 K and 1 bar", "solid GaN from the Materials Project"]}, "opposite_growth": {"chemical_potentials_from_elements_at_0_K_eV": {"N": -1.31, "Al": -1.96}, "in_equilibrium_with": ["the phases into which the crystal would decompose, in its place", "elemental Ga", "solid AlN from the Materials Project"], "adds_to_formation_energy_eV": 0.55}, "unpaired_electrons": {"+2": 0, "+1": 1, "0": 0, "-1": 1, "-2": 0}, "capture_of_a_carrier": {"charge_before": 0, "captures": "hole", "zero_phonon_line_eV": 2.41, "relaxation_energy_eV": 1.36, "mean_phonon_energy_meV": 35, "huang_rhys_factor": 39.0, "classical_barrier_to_nonradiative_capture_eV": 0.2, "emission_peak_if_radiative_eV": 1.05, "emission_width_at_300_K_eV": 0.67}}, "structure": {"cell": {"a": 4.432, "c": 8.871}, "sites": [["Ga", "4a", 0, 0, 0], ["Al", "4b", 0, 0, 0.5], ["N", "8d", 0.2626, 0.25, 0.125]], "relaxed_in": "r²SCAN", "starting_structure": "a calculated one from the Alexandria database"}, "ground_state": {"method": "r²SCAN", "program": "our DFT code", "energy_above_hull_meV_per_atom": 14, "magnetic_order": "none"}, "notes_on_the_results": {"notes": ["Charges from +2 to −2 were calculated, in a supercell of 80 atoms whose images lie 9.9 Å apart. There, at one mean-value k-point, away from Γ, VASP relaxed 14 defect structures with PBEsol, and then, with r²SCAN, the best at each charge that the defect held. A relaxation stops, often at its first step in the second functional, once it is predicted to gain under 4 meV more in the first or 8 meV in the second, and that gain is counted. One that runs out of steps may have up to 50 meV left. The size correction (after Kumagai and Oba) uses a static permittivity of 8.9.", "Aligned by the mean electrostatic potential, HSE06's valence-band top lies 0.62 eV below r²SCAN's, and its conduction-band bottom 0.17 eV above r²SCAN's, whose gap is 3.43 eV with the supercell's settings. Unless it is said below, a deep level stays put while those edges move, so its depth changes by that edge's shift.", "At a charge of +2, it has 4 N at 1.55 to 1.57 Å, where Al had 4 N at 1.89 Å. At a charge of +1, with one unpaired electron and 79% of the atoms' spin on two N, it has 3 N at 1.50 Å, where Al had 4 N at 1.89 Å (of which 1 N is now 2.37 Å away), and lies 0.3 Å off the site. At a charge of 0, it has 3 N at 1.54 Å, where Al had 4 N at 1.89 Å (of which 1 N is now 2.95 Å away), and lies 0.9 Å off the site. At a charge of −1, with one unpaired electron and 61% of the atoms' spin on one N, it has 2 N at 1.48 Å, where Al had 4 N at 1.89 Å (of which 2 N are now 2.41 to 3.02 Å away), and lies 1.0 Å off the site. At a charge of −2, it has 2 N at 1.52 Å, where Al had 4 N at 1.89 Å (of which 2 N are now 2.58 to 3.08 Å away), and lies 1.1 Å off the site.", "These energies put the crystal 14 meV per atom above its competing phases of other formulas, which is within the functional's error, so it is taken as level with them, which narrows the chemical potentials' range or fixes them.", "At a charge of 0 the defect can capture a hole from the valence-band top, which frees 2.41 eV. The atoms then move, by 2.5 amu^½ Å in mass-weighted distance, and give 1.36 eV to phonons, so the emission peaks at 1.05 eV. Of that relaxation, 0.17 eV is the correction for the cell's size, mostly for the ions' polarisation beyond it. The motion and its forces are only those within the cell. By the forces that set off that motion, the phonons' mean energy is 35 meV, and so the Huang–Rhys factor is 39. That makes the band 0.51 eV wide at half its height in the cold, and 0.67 eV at 300 K. The two states' parabolas cross 0.20 eV up, which is the classical barrier to capture without light. Any error in HSE06's gap passes into these energies. Stiff modes rule the phonons' mean energy, so the Huang–Rhys factor is a lower bound. In our tests in GaN, this method's emission peaks were 0.15 to 0.9 eV too low.", "That near the conduction-band bottom, and at so high a charge, (−1/−2) may not lie in the gap at all, given the error of the correction for the cell's size.", "The level (−1/−2) lies inside r²SCAN's own conduction band, and would leave the gap if it moved with that edge to HSE06's. The charge 0 is stable by only 0.10 eV, which is within this method's error, so it may not be stable at all. Only the nearest neighbours are listed, so longer bonds may be left out. HSE06 often makes so wide a gap too narrow, by a few tenths of an eV or, in the widest, by over 2 eV, so levels may lie further from one edge or both than is given, and one just inside the true gap may be missed. The edges' error also passes into the formation energies of charged states, and of those with a shallow or localised carrier.", "The remaining notes are on the crystal's structure and ground state.", "Another structure of this formula, one from the Materials Project in space group P3m1, lies 6 meV per atom below the crystal."]}, "run_times": {"this_property": ["Our DFT code, r²SCAN single point (8 atoms, 5×5×5 k-mesh): 5 s on 4 vCPUs (AMD EPYC).", "Our DFT code, HSE06 single point with band energies (8 atoms, 75 k-points, bands at 1 k-point): 14 s on 16 vCPUs (AMD EPYC).", "Our DFT code, r²SCAN single point with band energies (8 atoms, 245 k-points, bands at 4 k-points): 5 s on 4 vCPUs (AMD EPYC).", "Our DFT code, r²SCAN DFPT Γ-point phonons, permittivity and Born charges with their ground state (8 atoms, 5×5×5 k-mesh, further k-points of its own for the field's response): 22 s on 4 vCPUs (AMD EPYC).", "pydefect, finite-size charge corrections, 17 runs: 2 to 3 s each on 4 vCPUs, summing to 38 s.", "Its runs, timed or not, include those on the perfect crystal, and any on an element, but not those behind its hull of competing phases."]}}